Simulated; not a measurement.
{"formula": "Pb4Ga4GeS12", "space_group": "P-42_1c", "property": "relaxed structure and ground state", "method": {"name": "MS2", "program": "VASP 6.6.1", "in_general": "The crystal is relaxed with density functional theory in VASP, a plane-wave PAW code, using MS2, a meta-GGA functional, with spin. DFT starts from a learned potential's guess (PET-MAD or PET-OMat) where that lies near the starting structure, and from the starting structure too where the guess goes far. A few collinear magnetic orders are tried wherever a moment survives, and the relaxation keeps the starting symmetry unless such an order lowers it. All this is at 0 K, for perfectly ordered crystals, without zero-point energy, spin–orbit coupling, a Hubbard U or long-range dispersion forces. VASP gives the energies, forces and stresses, and our own optimiser moves the atoms and the cell, with the stress corrected for the finite cutoff. In our tests, runs on one structure settled in states up to 0.17 eV per atom apart, and volumes were up to 8% too small.", "caveats": ["Spin–orbit coupling, which is left out, may narrow this gap. In our tests on 186 insulators with lead, pooled over methods from PBE and r²SCAN to hybrids and G₀W₀, it took 0.3 eV off the gap in the median, and up to 1.4."]}, "structure": {"cell": {"a": 12.761, "c": 6.156}, "sites": [["Pb", "8e", 0.0067, 0.3168, 0.4086], ["Ga", "8e", 0.1476, 0.7646, 0.9571], ["Ge", "2a", 0, 0, 0], ["S", "8e", 0.0183, 0.6409, 0.9619], ["S", "8e", 0.0907, 0.0978, 0.2307], ["S", "8e", 0.1891, 0.7947, 0.3129]], "relaxed_in": "MS2", "starting_structure": "a measured one from the Crystallography Open Database", "before_relaxation": {"space_group": "P-42_1c", "cell": {"a": 12.673, "c": 6.128}, "sites": [["Pb", "8e", 0.0106, 0.3139, 0.4118], ["Ga", "8e", 0.1482, 0.7645, 0.9509], ["Ge", "2a", 0, 0, 0], ["S", "8e", 0.0176, 0.6401, 0.9641], ["S", "8e", 0.0933, 0.0957, 0.2388], ["S", "8e", 0.1912, 0.797, 0.3044]]}}, "values": {"volume_Å3_per_atom": 23.87, "density_g_per_cm3": 5.18, "formation_energy_eV_per_atom": -0.628, "band_gap_eV": 2.57, "least_direct_gap_eV": 2.66, "magnetic_order": "none"}, "measured": ["Measured at an unlisted temperature: a = 12.673 Å and c = 6.128 Å (Chen et al., Inorganic Chemistry, 2013; COD 4335589). The relaxed volume is 1.9% larger. In the measured cell, the relaxed fractional coordinates put every atom within 0.07 Å of its measured place."], "notes_on_the_results": {"notes": ["Relaxed Pb₄Ga₄GeS₁₂: space group P-42_1c, 42 atoms in the primitive cell, 23.87 Å³ per atom, 5.18 g/cm³", "Neighbours: Pb has 5 S at 2.82 to 3.19 Å [2 more S at 3.46 to 3.47 Å]. Ga has 4 S (1 at 2.27, 1 at 2.28 and 2 at 2.29 Å) [GaS₄ tetrahedron, angles 105 to 115°]. Ge has 4 S at 2.22 Å [GeS₄ tetrahedron, angles 100 to 114°]. S1 has 1 Ga at 2.28 Å and 3 Pb (1 at 2.82, 1 at 2.84 and 1 at 3.11 Å). S2 has 1 Ge at 2.22 Å, 1 Ga at 2.27 Å (Ge–S–Ga 105°) and 1 Pb at 3.19 Å. S3 has 2 Ga at 2.29 Å (109° apart) and 1 Pb at 2.93 Å. The shortest Pb–Ga distance is 3.50 Å, Ga–Ge 3.55 Å and Ga–Ga 3.73 Å.", "Formation energy: −0.628 eV per atom, from fcc Pb (space group Fm-3m), α-Ga (space group Cmce), Ge (space group Fd-3m) and orthorhombic S₈ (space group Fddd).", "Magnetism: no moments survive from a start with parallel spins.", "Band gap (MS2): 2.57 eV, indirect, from M to A. The least direct gap is 2.66 eV, at A. Spin–orbit coupling, which is left out, may narrow this gap. In our tests on 186 insulators with lead, pooled over methods from PBE and r²SCAN to hybrids and G₀W₀, it took 0.3 eV off the gap in the median, and up to 1.4."]}, "run_times": {"this_calculation": ["The learned potential PET-MAD, first guess at the structure, which DFT may not use (42 atoms): 26 s on 4 vCPUs (AMD EPYC).", "VASP, MS2 single point, 2 runs (42 atoms): 13 min (4 k-points, spin-polarised, light settings) and 16 min (24 k-points) on 16 vCPUs (AMD EPYC).", "The learned potential PET-OMat, finite-difference Hessian to precondition DFT's relaxation (42 atoms): 11 s on 4 vCPUs (Intel Xeon).", "VASP, MS2 relaxation (42 atoms, 4 k-points, 5 steps): 35 min on 16 vCPUs (AMD EPYC).", "VASP, MS2 single point with band energies (42 atoms, 12 k-points, bands at 68 k-points): 95 min on 16 vCPUs (AMD EPYC).", "Together these used 43 vCPU-hours."]}}